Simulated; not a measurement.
{"material": "KTaO₃/KTa₀.₇₅Sb₀.₂₅O₃ on KTaO₃(001)", "family": "junctions of perovskite oxides", "design": {"substrate": "KTaO3", "face": "001", "first": "KTaO3", "second": "KTa0.75Sb0.25O3"}, "junction": "KTaO₃/KTa₀.₇₅Sb₀.₂₅O₃ on KTaO₃(001)", "structure": "perovskite", "substrate": "KTaO₃", "face": "(001)", "method": {"program": "dft", "version": "0.2.0 for most permittivities and relaxations of superlattices", "settings": "PAW at 520 eV. Each layer is relaxed in r²SCAN as a strained bulk crystal. Its band edges are those of a dielectric-dependent hybrid, which is PBE0 with its share of exact exchange set once to the inverse of the layer's electronic permittivity in r²SCAN. r²SCAN adds the shifts from a finer k-mesh and from spin–orbit coupling. The potentials at the atoms of an r²SCAN superlattice line up the two layers, whose middles are held while the interfaces relax, and the barriers are the mean of its two interfaces'."}, "check_against_measurements": {"summary": "The barrier for holes was compared with five measured junctions (Schafranek et al., 2011; Treske et al., 2015; Baniecki et al., 2017; Kim et al., 2019; Hoffmann et al., 2026), which are too few for a verdict. Two of the five are photoemission values that their authors think 0.3 and 0.4 eV too small, and two more junctions were left out since laboratories disagree. Its mean error was 0.58 eV in a value, more than the measured values' mean size of 0.34 eV, and 0.43 eV in a change between two junctions, which beats predicting no change (0.73 eV) only through one of the five. Two barriers calculated as 1.1 eV were measured as 0.16 and 0.30 eV, and one calculated as −0.54 eV as 0.15 eV. HSE06, which hadn't been chosen beforehand, did better on the same five, with 0.37 eV in a value and 0.16 eV in a change. The barrier for electrons did worse than predicting no change, with a mean error of 1.2 eV on six junctions, whose values were derived from valence offsets and gaps, or from tunnelling fits that their authors call underestimates (Kim et al., 2017 and 2019; Cho et al., 2021). Alloys and the gaps are unchecked.", "properties": {"barrier for holes": {"bar": "missed, with too few cases, an error in a change of 0.43 eV, against a bar of 0.35 and 0.73 for predicting no change, and an error in a value of 0.58 eV, against a bar of 0.17", "least_change_taken_as_resolved": "0.75 eV"}}, "failed": {"barrier for electrons": "an error in a change of 0.83 eV, against a bar of 0.13 and 0.27 for predicting no change"}}, "warnings": "An alloy is one small ordered cell, the interfaces are undoped, and the atoms don't vibrate. Whether a layer could be grown, or would relax its strain, separate or take another structure, is untested. Each bulk layer keeps a centre of inversion, so a ferroelectric is calculated unpolarised. The superlattice's free planes can polarise. In five junctions with a titanate, barring their moves in the plane changed the r²SCAN line-up by up to 0.05 eV. Relaxed in the DFT code's r²SCAN, eleven alloys' lattice constants lay from 0.1% below to 0.8% above the interpolated ones, so an alloy's strains can be out by that much. Two B cations in equal amounts are in rock-salt order, whose gap may be far from a random alloy's. The layers share an AO plane at one interface and a BO₂ plane at the other, and the barriers are the mean of the two. Those planes leave no charge even where the cations' valences differ, so any electron gas is left out.", "definitions": "The barrier for electrons is the second layer's conduction edge less the first's, and that for holes is the first's valence edge less the second's. Of the four methods, the last is the result, and the only one that the check against measurements speaks of. The substrate only sets the lattice in the plane. Strain is positive under tension, against a lattice that in an alloy is interpolated linearly between calculated ones.", "barriers_from_the_first_layer_into_the_second_eV": {"r²SCAN": {"electrons": 0.061, "holes": 0.009}, "HSE06": {"electrons": 0.047, "holes": 0.03}, "dielectric-dependent hybrid": {"electrons": 0.093, "holes": 0.125}, "that hybrid with spin–orbit coupling": {"electrons": 0.199, "holes": 0.129}}, "calculated_alignment": "straddling (type I)", "layers": [{"material": "KTaO₃", "is_an_ordered_model_of_an_alloy": false, "strains_along_the_cell_vectors_in_the_plane_percent": [0.0, 0.0], "principal_strains_in_the_plane_percent": [0.0, 0.0], "strain_along_the_growth_percent": -0.0, "mean_bonds_A": {"Ta–O": 1.995}, "mean_B_O_B_angles_degrees": {"in the plane": 180.0, "across the plane": 180.0}, "electronic_permittivity_r2scan": 4.91, "share_of_exact_exchange": 0.204, "orbitals_of_the_edges_r2scan": {"valence": {"O 2p": 1.0}, "conduction": {"Ta 5d": 1.0}}, "gap_eV": {"r²SCAN": 2.626, "HSE06": 3.579, "dielectric-dependent hybrid": 3.922, "that hybrid with spin–orbit coupling": 3.775}, "structure_before_relaxing_A": {"symbols": ["O", "O", "O", "O", "O", "O", "O", "O", "O", "O", "O", "O", "Ta", "Ta", "Ta", "Ta", "K", "K", "K", "K"], "cell": [[5.643, 0.0, 0.0], [0.0, 5.643, 0.0], [0.0, 0.0, 7.98]], "positions": [[1.269675, 1.551825, -0.19951], [4.091175, 1.269675, 0.19951], [1.551825, 4.373325, -0.19951], [4.373325, 4.091175, 0.19951], [0.282136, 0.0, 1.995], [2.539364, 2.8215, 1.995], [1.269675, 1.551825, 4.18951], [4.091175, 1.269675, 3.79049], [1.551825, 4.373325, 4.18951], [4.373325, 4.091175, 3.79049], [-0.282136, 0.0, 5.985], [3.103636, 2.8215, 5.985], [0.0, 0.0, 0.0], [2.8215, 2.8215, 0.0], [0.0, 0.0, 3.99], [2.8215, 2.8215, 3.99], [2.8215, 0.0, 1.995], [0.0, 2.8215, 1.995], [2.8215, 0.0, 5.985], [0.0, 2.8215, 5.985]]}, "structure_after_relaxing_A": {"symbols": ["O", "O", "O", "O", "O", "O", "O", "O", "O", "O", "O", "O", "Ta", "Ta", "Ta", "Ta", "K", "K", "K", "K"], "cell": [[5.643, 0.0, 0.0], [0.0, 5.643, 0.0], [0.0, 0.0, 7.979833]], "positions": [[1.410542, 1.410984, 7.979311], [4.232042, 1.410516, 0.000522], [1.410958, 4.232484, 7.979311], [4.232458, 4.232016, 0.000522], [0.000791, -5.2e-05, 1.994958], [2.820709, 2.821448, 1.994958], [1.410542, 1.410984, 3.990439], [4.232042, 1.410516, 3.989395], [1.410958, 4.232484, 3.990439], [4.232458, 4.232016, 3.989395], [5.642209, 5.2e-05, 5.984875], [2.822291, 2.821552, 5.984875], [0.0, -0.0, 0.0], [2.8215, 2.8215, 0.0], [0.0, -0.0, 3.989917], [2.8215, 2.8215, 3.989917], [2.821659, -0.000217, 1.994958], [-0.000159, 2.821283, 1.994958], [2.821341, 0.000217, 5.984875], [0.000159, 2.821717, 5.984875]]}}, {"material": "KTa₀.₇₅Sb₀.₂₅O₃", "is_an_ordered_model_of_an_alloy": true, "strains_along_the_cell_vectors_in_the_plane_percent": [0.16, 0.16], "principal_strains_in_the_plane_percent": [0.16, 0.16], "strain_along_the_growth_percent": -0.11, "mean_bonds_A": {"Ta–O": 1.993, "Sb–O": 1.994}, "mean_B_O_B_angles_degrees": {"in the plane": 180.0, "across the plane": 180.0}, "electronic_permittivity_r2scan": 4.54, "share_of_exact_exchange": 0.22, "orbitals_of_the_edges_r2scan": {"valence": {"O 2p": 1.0}, "conduction": {"Ta 5d": 1.0}}, "gap_eV": {"r²SCAN": 2.696, "HSE06": 3.656, "dielectric-dependent hybrid": 4.14, "that hybrid with spin–orbit coupling": 4.103}, "structure_before_relaxing_A": {"symbols": ["O", "O", "O", "O", "O", "O", "O", "O", "O", "O", "O", "O", "Ta", "Ta", "Ta", "Sb", "K", "K", "K", "K"], "cell": [[5.643, 0.0, 0.0], [0.0, 5.643, 0.0], [0.0, 0.0, 7.959374]], "positions": [[1.269675, 1.551825, -0.199001], [4.091175, 1.269675, 0.199001], [1.551825, 4.373325, -0.199001], [4.373325, 4.091175, 0.199001], [0.282126, 0.0, 1.989843], [2.539374, 2.8215, 1.989843], [1.269675, 1.551825, 4.178688], [4.091175, 1.269675, 3.780686], [1.551825, 4.373325, 4.178688], [4.373325, 4.091175, 3.780686], [-0.282126, 0.0, 5.96953], [3.103626, 2.8215, 5.96953], [0.0, 0.0, 0.0], [2.8215, 2.8215, 0.0], [0.0, 0.0, 3.979687], [2.8215, 2.8215, 3.979687], [2.8215, 0.0, 1.989843], [0.0, 2.8215, 1.989843], [2.8215, 0.0, 5.96953], [0.0, 2.8215, 5.96953]]}, "structure_after_relaxing_A": {"symbols": ["O", "O", "O", "O", "O", "O", "O", "O", "O", "O", "O", "O", "Ta", "Ta", "Ta", "Sb", "K", "K", "K", "K"], "cell": [[5.643, 0.0, 0.0], [0.0, 5.643, 0.0], [1e-05, 6e-05, 7.958269]], "positions": [[1.410871, 1.410938, 7.958254], [4.23211, 1.410855, 1.8e-05], [1.4109, 4.232205, 7.958251], [4.232139, 4.232122, 1.5e-05], [5.2e-05, -1.9e-05, 1.98956], [2.821517, 2.821475, 1.988603], [1.409897, 1.409876, 3.979139], [4.233169, 1.409929, 3.979123], [1.409841, 4.233131, 3.979147], [4.233113, 4.233184, 3.97913], [5.642958, 7.9e-05, 5.968709], [2.821492, 2.821585, 5.969667], [-0.0, 0.0, -0.0], [2.8215, 2.8215, -0.0], [5e-06, 3e-05, 3.979135], [2.821505, 2.82153, 3.979135], [2.821522, 1.1e-05, 1.987233], [2e-05, 2.821507, 1.987224], [2.821487, 4.9e-05, 5.971036], [-1e-05, 2.821553, 5.971045]]}}], "superlattice": {"thicknesses_A": {"KTa₀.₇₅Sb₀.₂₅O₃": 21.9, "KTaO₃": 25.9}, "atoms_held": [1, 3, 6, 8, 11, 14, 17, 20, 23, 26, 29, 31, 34, 36, 39, 42, 45, 48, 51, 53, 56, 59, 63, 66, 70, 73, 76, 79, 82, 85, 89, 92, 95, 98, 102, 105, 108, 111, 115, 118], "structure_before_relaxing_A": {"symbols": ["O", "O", "O", "O", "O", "O", "O", "O", "O", "O", "O", "O", "O", "O", "O", "O", "O", "O", "O", "O", "O", "O", "O", "O", "O", "O", "O", "O", "O", "O", "O", "O", "O", "Ta", "Ta", "Ta", "Ta", "Ta", "Ta", "Ta", "Ta", "Sb", "Sb", "Sb", "K", "K", "K", "K", "K", "K", "K", "K", "K", "K", "K", "O", "O", "O", "O", "O", "O", "O", "O", "O", "O", "O", "O", "O", "O", "O", "O", "O", "O", "O", "O", "O", "O", "O", "O", "O", "O", "O", "O", "O", "O", "O", "O", "O", "O", "O", "O", "O", "O", "O", "Ta", "Ta", "Ta", "Ta", "Ta", "Ta", "Ta", "Ta", "Ta", "Ta", "Ta", "Ta", "Ta", "K", "K", "K", "K", "K", "K", "K", "K", "K", "K", "K", "K", "K"], "cell": [[5.643, 0.0, 0.0], [0.0, 5.643, 0.0], [2.8e-05, 0.000165, 47.819697]], "positions": [[1.410889, 1.411043, 47.819682], [1.410871, 1.410938, 7.958254], [1.410881, 1.410998, 15.916523], [4.23212, 1.410915, 7.958287], [4.23213, 1.410975, 15.916556], [1.410918, 4.23231, 47.819679], [1.4109, 4.232205, 7.958251], [1.41091, 4.232265, 15.91652], [4.232149, 4.232182, 7.958284], [4.232159, 4.232242, 15.916553], [5.2e-05, 5.642981, 1.98956], [6.2e-05, 4.1e-05, 9.947829], [7.2e-05, 0.000101, 17.906098], [2.821517, 2.821475, 1.988603], [2.821527, 2.821535, 9.946872], [2.821537, 2.821595, 17.905141], [1.409897, 1.409876, 3.979139], [1.409907, 1.409936, 11.937408], [1.409917, 1.409996, 19.895677], [4.233169, 1.409929, 3.979123], [4.233179, 1.409989, 11.937392], [4.233189, 1.410049, 19.895661], [1.409841, 4.233131, 3.979147], [1.409851, 4.233191, 11.937416], [1.409861, 4.233251, 19.895685], [4.233113, 4.233184, 3.97913], [4.233123, 4.233244, 11.937399], [4.233133, 4.233304, 19.895668], [5.642958, 7.9e-05, 5.968709], [5.642968, 0.000139, 13.926978], [2.821492, 2.821585, 5.969667], [2.821502, 2.821645, 13.927936], [2.821512, 2.821705, 21.886205], [0.0, -0.0, -0.0], [1e-05, 6e-05, 7.958269], [2e-05, 0.00012, 15.916538], [2.82151, 2.82156, 7.958269], [2.82152, 2.82162, 15.916538], [5e-06, 3e-05, 3.979135], [1.5e-05, 9e-05, 11.937404], [2.5e-05, 0.00015, 19.895673], [2.821505, 2.82153, 3.979135], [2.821515, 2.82159, 11.937404], [2.821525, 2.82165, 19.895673], [2.821522, 1.1e-05, 1.987233], [2.821532, 7.1e-05, 9.945502], [2.821542, 0.000131, 17.903771], [2e-05, 2.821507, 1.987224], [3e-05, 2.821567, 9.945493], [4e-05, 2.821627, 17.903762], [2.821487, 4.9e-05, 5.971036], [2.821497, 0.000109, 13.929305], [5.64299, 2.821553, 5.971045], [5.643, 2.821613, 13.929314], [5.64301, 2.821673, 21.887583], [1.410569, 1.411149, 23.879676], [1.410569, 1.411149, 31.859509], [1.41057, 1.411149, 39.839342], [4.23207, 1.410681, 23.88072], [4.23207, 1.410681, 31.860553], [4.23207, 1.410681, 39.840386], [4.232042, 1.410516, 0.000522], [1.410986, 4.232649, 23.879676], [1.410986, 4.232649, 31.859509], [1.410986, 4.232649, 39.839342], [4.232486, 4.232181, 23.88072], [4.232486, 4.232181, 31.860553], [4.232486, 4.232181, 39.840386], [4.232458, 4.232016, 0.000522], [0.000818, 0.000113, 25.875156], [0.000818, 5.643113, 33.854989], [0.000818, 5.643113, 41.834822], [2.820736, 2.821613, 25.875156], [2.820736, 2.821613, 33.854989], [2.820736, 2.821613, 41.834822], [1.410569, 1.411149, 27.870637], [1.410569, 1.411149, 35.85047], [1.410569, 1.411149, 43.830303], [4.23207, 1.410681, 27.869593], [4.23207, 1.410681, 35.849426], [4.23207, 1.410681, 43.829259], [1.410986, 4.232649, 27.870637], [1.410986, 4.232649, 35.85047], [1.410986, 4.232649, 43.830303], [4.232486, 4.232181, 27.869593], [4.232486, 4.232181, 35.849426], [4.232486, 4.232181, 43.829259], [5.642236, 0.000217, 21.88524], [5.642237, 0.000217, 29.865073], [5.642237, 0.000217, 37.844906], [5.642236, 0.000217, 45.824739], [2.822318, 2.821717, 29.865073], [2.822318, 2.821717, 37.844906], [2.822318, 2.821717, 45.824739], [2.7e-05, 0.000165, 23.880198], [2.7e-05, 0.000165, 31.860031], [2.7e-05, 0.000165, 39.839864], [2.821528, 2.821665, 23.880198], [2.821528, 2.821665, 31.860031], [2.821527, 2.821665, 39.839864], [2.8215, 2.8215, -0.0], [2.7e-05, 0.000165, 27.870115], [2.7e-05, 0.000165, 35.849948], [2.7e-05, 0.000165, 43.829781], [2.821527, 2.821665, 27.870115], [2.821527, 2.821665, 35.849948], [2.821527, 2.821665, 43.829781], [2.821686, 5.642948, 25.875156], [2.821686, 5.642948, 33.854989], [2.821686, 5.642948, 41.834822], [5.642869, 2.821448, 25.875156], [5.642868, 2.821448, 33.854989], [5.642868, 2.821448, 41.834822], [2.821368, 0.000382, 21.88524], [2.821368, 0.000382, 29.865073], [2.821368, 0.000382, 37.844906], [2.821368, 0.000382, 45.824739], [0.000186, 2.821882, 29.865073], [0.000186, 2.821882, 37.844906], [0.000186, 2.821882, 45.824739]]}, "structure_after_relaxing_A": {"symbols": ["O", "O", "O", "O", "O", "O", "O", "O", "O", "O", "O", "O", "O", "O", "O", "O", "O", "O", "O", "O", "O", "O", "O", "O", "O", "O", "O", "O", "O", "O", "O", "O", "O", "Ta", "Ta", "Ta", "Ta", "Ta", "Ta", "Ta", "Ta", "Sb", "Sb", "Sb", "K", "K", "K", "K", "K", "K", "K", "K", "K", "K", "K", "O", "O", "O", "O", "O", "O", "O", "O", "O", "O", "O", "O", "O", "O", "O", "O", "O", "O", "O", "O", "O", "O", "O", "O", "O", "O", "O", "O", "O", "O", "O", "O", "O", "O", "O", "O", "O", "O", "O", "Ta", "Ta", "Ta", "Ta", "Ta", "Ta", "Ta", "Ta", "Ta", "Ta", "Ta", "Ta", "Ta", "K", "K", "K", "K", "K", "K", "K", "K", "K", "K", "K", "K", "K"], "cell": [[5.643, 0.0, 0.0], [0.0, 5.643, 0.0], [2.8e-05, 0.000165, 47.819697]], "positions": [[1.411647, 1.410759, 47.812584], [1.410871, 1.410938, 7.958254], [1.410995, 1.410983, 15.917102], [4.23212, 1.410915, 7.958287], [4.232176, 1.411068, 15.916855], [1.411676, 4.232594, 47.812581], [1.4109, 4.232205, 7.958251], [1.411024, 4.23228, 15.917099], [4.232149, 4.232182, 7.958284], [4.232205, 4.232149, 15.916852], [0.00035, 5.642981, 1.983588], [6.2e-05, 4.1e-05, 9.947829], [-0.000307, 0.000101, 17.906804], [2.822916, 2.821475, 1.994013], [2.821527, 2.821535, 9.946872], [2.821945, 2.821595, 17.906373], [1.409418, 1.409058, 3.979821], [1.409907, 1.409936, 11.937408], [1.408752, 1.409244, 19.895482], [4.234366, 1.409057, 3.980231], [4.233179, 1.409989, 11.937392], [4.23379, 1.409149, 19.895875], [1.409362, 4.233949, 3.979829], [1.409851, 4.233191, 11.937416], [1.408696, 4.234003, 19.89549], [4.23431, 4.234056, 3.980238], [4.233123, 4.233244, 11.937399], [4.233734, 4.234204, 19.895882], [5.642976, 7.9e-05, 5.968788], [5.642968, 0.000139, 13.926978], [2.821526, 2.821585, 5.969461], [2.821502, 2.821645, 13.927936], [2.821092, 2.821705, 21.882523], [0.000739, -0.0, -0.001248], [1e-05, 6e-05, 7.958269], [9.8e-05, 0.00012, 15.916939], [2.82151, 2.82156, 7.958269], [2.821656, 2.82162, 15.917197], [0.00034, 3e-05, 3.980713], [1.5e-05, 9e-05, 11.937404], [-0.00036, 0.00015, 19.895397], [2.821854, 2.82153, 3.978966], [2.821515, 2.82159, 11.937404], [2.821327, 2.82165, 19.897149], [2.822587, 1.1e-05, 1.986038], [2.821532, 7.1e-05, 9.945502], [2.821489, 0.000131, 17.905744], [0.000116, 2.821507, 1.986015], [3e-05, 2.821567, 9.945493], [-0.000246, 2.821627, 17.9048], [2.821954, 4.9e-05, 5.970234], [2.821497, 0.000109, 13.929305], [5.643088, 2.821553, 5.970229], [5.643, 2.821613, 13.929314], [5.642983, 2.821673, 21.890251], [1.410388, 1.411021, 23.884354], [1.410569, 1.411149, 31.859509], [1.410928, 1.411368, 39.839687], [4.232112, 1.410613, 23.884728], [4.23207, 1.410681, 31.860553], [4.232033, 1.410861, 39.840056], [4.233095, 1.410521, -0.007053], [1.410805, 4.232777, 23.884354], [1.410986, 4.232649, 31.859509], [1.411344, 4.23243, 39.839687], [4.232528, 4.232249, 23.884728], [4.232486, 4.232181, 31.860553], [4.232449, 4.232001, 39.840056], [4.233511, 4.232011, -0.007053], [0.000553, 0.000113, 25.880169], [0.000818, 5.643113, 33.854989], [0.000524, 5.643113, 41.833596], [2.82114, 2.821613, 25.86632], [2.820736, 2.821613, 33.854989], [2.821783, 2.821613, 41.83611], [1.411238, 1.41198, 27.869369], [1.410569, 1.411149, 35.85047], [1.41191, 1.411907, 43.829314], [4.231181, 1.411464, 27.868968], [4.23207, 1.410681, 35.849426], [4.2319, 1.411437, 43.828839], [1.411655, 4.231818, 27.869369], [1.410986, 4.232649, 35.85047], [1.412327, 4.231891, 43.829314], [4.231597, 4.231398, 27.868968], [4.232486, 4.232181, 35.849426], [4.232316, 4.231425, 43.828839], [5.642676, 0.000217, 21.892914], [5.642661, 0.000217, 29.865598], [5.642237, 0.000217, 37.844906], [5.643251, 0.000217, 45.817717], [2.821618, 2.821717, 29.863149], [2.822318, 2.821717, 37.844906], [2.822955, 2.821717, 45.831414], [6.9e-05, 0.000165, 23.878833], [2.7e-05, 0.000165, 31.860031], [0.000186, 0.000165, 39.840743], [2.821419, 2.821665, 23.881281], [2.821528, 2.821665, 31.860031], [2.821668, 2.821665, 39.839037], [2.822569, 2.8215, -0.003636], [-3.3e-05, 0.000165, 27.866949], [2.7e-05, 0.000165, 35.849948], [0.000554, 0.000165, 43.831633], [2.821358, 2.821665, 27.870791], [2.821527, 2.821665, 35.849948], [2.82219, 2.821665, 43.827262], [2.820962, 5.642948, 25.874762], [2.821686, 5.642948, 33.854989], [2.82199, 5.642948, 41.834744], [5.643025, 2.821448, 25.873313], [5.642868, 2.821448, 33.854989], [5.643292, 2.821448, 41.834737], [2.821567, 0.000382, 21.891152], [2.821352, 0.000382, 29.86461], [2.821368, 0.000382, 37.844906], [2.822939, 0.000382, 45.82364], [0.000247, 2.821882, 29.863951], [0.000186, 2.821882, 37.844906], [0.000309, 2.821882, 45.823623]]}}, "run_times": ["r²SCAN relaxation of a strained layer in the DFT code, 4 runs (20 atoms): 20 to 51 s each on 16 vCPUs (AMD EPYC, Intel Xeon).", "r²SCAN bands and permittivity of a strained layer in the DFT code (20 atoms): 50 s on 16 vCPUs (AMD EPYC).", "r²SCAN, HSE06, dielectric-dependent hybrid and spin–orbit levels of a strained layer in the DFT code, 2 runs (20 atoms): 105 to 219 s each on 16 vCPUs (AMD EPYC, Intel Xeon).", "r²SCAN bands and permittivity of a strained layer in the DFT code (20 atoms): 654 s on 16 vCPUs (Intel Xeon).", "r²SCAN relaxation of the superlattice (120 atoms): 185 s on 16 vCPUs (Intel Xeon)."]}